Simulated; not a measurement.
{"formula": "EuClF", "space_group": "P4/nmm", "property": "effective masses", "method": {"name": "r²SCAN without spin–orbit coupling or phonons, as the bare bands' conductivity masses, averaged over each edge's carriers at 300 K", "program": "The DFT code and BoltzTraP2 26.3.1", "known_error": "We have no test on magnets or on bands as narrow as its holes', whose masses depend strongly on the functional, and whose real carriers often hop as small polarons."}, "notes": ["A carrier's mass is the harmonic mean over directions.", "The distance to the next band is the least at one k-point, among the states within 0.1 eV of the edge.", "A density-of-states mass is that of one band with both spins which would hold as many carriers.", "Spin–orbit coupling on its heavy atoms can change the masses markedly.", "Spin–orbit coupling splits a degenerate valence top, and can make the holes' density-of-states mass lighter.", "The moments are held in their order, which a real crystal may have lost at 300 K. Another order, even of nearly the same energy, can halve or double a heavy mass.", "Values are capped at 50 mₑ. A heavier mass is only rough, and the interpolation's noise can make it far too light.", "r²SCAN puts europium's filled 4f states too high, so the holes here may be theirs where a real crystal's aren't.", "The remaining notes are on the crystal's structure and ground state.", "A crystal with this formula and space group has been made, but this one began from another, predicted structure, and needn't have the same arrangement of atoms.", "r²SCAN can make the volume of a compound of divalent Eu 5% too small.", "r²SCAN puts europium's filled 4f states too high, so the real gap may be much wider than r²SCAN's.", "r²SCAN can choose the wrong magnetic order, or give one to a crystal that really has none."], "caution": "Some of these results are doubtful; see the notes after them.", "structure": {"origin_choice": 2, "cell": {"a": 4.551, "c": 6.276}, "sites": [["Eu", "2c", 0.25, 0.25, 0.297], ["Cl", "2a", 0.75, 0.25, 0], ["F", "2b", 0.75, 0.25, 0.5]], "relaxed_in": "r²SCAN", "starting_structure": "a calculated one from the Open Quantum Materials Database"}, "values": {"electron_mass_mₑ": 0.52, "electron_masses_by_direction_mₑ": {"in the ab plane": 0.48, "along c": 0.62}, "electron_density_of_states_mass_mₑ": 0.32, "effective_density_of_conduction_states_at_300_K_per_cm3": 4.6e+18, "conduction_bottom_at": "Γ", "distance_to_the_next_conduction_band_of_its_spin_eV": 0.35, "distance_to_the_conduction_bottom_of_the_other_spin_eV": 0.5, "hole_mass_mₑ": "over 50", "hole_masses_by_direction_mₑ": {"in the ab plane": "over 50", "along c": "over 50"}, "hole_density_of_states_mass_mₑ": 37, "effective_density_of_valence_states_at_300_K_per_cm3": 5.6e+21, "valence_top_at": "M", "distance_to_the_next_valence_band_of_its_spin_eV": 0.0, "distance_to_the_valence_top_of_the_other_spin_eV": "over 3"}, "ground_state": {"method": "r²SCAN", "program": "dft", "energy_above_hull_meV_per_atom": 182, "magnetic_order": "ferromagnetic"}, "notes_on_the_results": {"notes": ["The valence band comes within 0.02 eV of its top at Γ too.", "Holes, whose edge lies at M: 62 mₑ in the ab plane and 150 along c, with a harmonic mean of 77. Their band comes within 0.02 eV of that edge at Γ, where the gap counts as direct. Their density-of-states mass, that of one band with both spins which would hold as many carriers as all their valleys do, is 36.6 mₑ. Two bands of one spin meet at the edge, to within 5 meV. The other spin's edge lies about 3.71 eV lower.", "The gap of these bands, 0.81 eV, is well under HSE06's, 3.06, so their edges may be other states than the real ones, or have other shapes.", "The remaining notes are on the crystal's structure and ground state.", "The crystal lies 182 meV per atom above another structure of this formula, one from the Materials Project in space group P4/nmm too but with its atoms arranged differently."]}, "run_times": {"this_property": ["r²SCAN single point with band energies, 5 runs (6 atoms, 288 k-points, spin-polarised): from 13 s (bands at 16 k-points) to 28 s (bands at 51 k-points) on 4 vCPUs (Intel Xeon), summing to 98 s.", "r²SCAN single point with band energies, 2 runs (6 atoms, 288 k-points, bands at 320 k-points, spin-polarised): 9 to 14 s each on 16 vCPUs (Intel Xeon).", "BoltzTraP2, band interpolation and Boltzmann transport (6 atoms, 17 bands, 145 irreducible k-points): 18 s on 4 vCPUs (AMD EPYC).", "Together these used 14 vCPU-minutes."]}}